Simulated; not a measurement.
{"stack_from_the_bottom_up": "Si-terminated CoSi2(111) | 4 atomic planes of W(110) | Si-terminated CoSi2(111)", "subject": "The electrical resistance and the adhesion of a thin crystalline layer between two conductors, as at the floor of a via in a chip's wiring.", "series": ["Conductors on both sides of 4 atomic planes of W(110) (what changes is the conductor, and with it the match of the lattices)", "Liners between two crystals of Si-terminated CoSi2(111) (what changes is the liner, which is one sheet, a film of about 1 nm, or a few such films)"], "method": {"structure": "Plane-wave PAW r²SCAN in our DFT code, at 0 K, with a smooth cutoff centred on 510 eV and no spin–orbit coupling. The slab has 252 atoms and 101 Å², with vacuum beyond it and a dipole correction. Its crystals share one plane lattice, at which each bulk was relaxed along the normal. Each lead's outer planes keep that bulk's spacing, and the upper ones move as one block. The rest was relaxed with 8 k-points in the plane and 0.2 eV of Gaussian smearing, without spin.", "search": "The learned potentials PET-MAD-XS and PET-MAD proposed forms, in 360 relaxations and short anneals. Those varied each crystal's translation and twin, and the number of each lead's atoms at its face (by whole formula units), which come from or go to its bulk. 2 of 2 independent searches ended within 0.01 J/m² of PET-MAD's lowest. r²SCAN relaxed 7 forms, and the lowest that kept both leads' crystals whole is given. The faces, their terminations and orientation, and the repeat were chosen, and not searched. The interfaces were kept sharp, so mixing and reaction weren't tried.", "resistance": "Landauer transmission at zero bias between two semi-infinite perfect crystals, from plane-wave PAW DFT in our DFT code, in r²SCAN, PBEsol and LAK (the meta-GGA of Lebeda, Aschebrock and Kümmel), all on one structure. The junction's potential comes from a slab of 396 atoms, with about 15 Å or more of each crystal, k-points that span 38 Å or more, a Gaussian smearing of 0.1 eV and no search for lower electronic states. Each crystal's potential comes from a bulk run of its own. The plane waves fade out smoothly around 510 eV in r²SCAN, 390 eV in PBEsol and 570 eV in LAK. The conductance per area, G, is averaged over the electrons' energies at 300 K, with the atoms at rest, and is summed over 52 inequivalent k-points in r²SCAN, on a fixed mesh of 10×10. With G₁ and G₂ the perfect crystals' ballistic conductances, the specific resistance is 1/G − (1/G₁ + 1/G₂)/2, a formula that takes the arriving electrons' directions to be randomised. 1 fΩ m² is 10⁻¹⁵ Ω m².", "adhesion": "The work of adhesion parts two materials. A bare lead is left with a perfect, pure face, for which any atoms come from or go to its bulk, and a film stays on its other side. The stack has the same layers from both ends, so only its upper side was parted. Each half keeps the stack's plane lattice, and was shaken and relaxed by r²SCAN, with no search for reconstructions. The energies are single points with 18 k-points and 0.15 eV of smearing, extrapolated to none, each with a search for lower electronic states, which tries other magnetic orders in r²SCAN only. PBEsol and RPBE use r²SCAN's structures, scaled evenly to their own mean volume of the two leads."}, "checks_and_errors": {"resistance": "This method missed its lab check. On sharp joins of 27 pairs of elemental metals, the main method differed from the resistances measured in cold, mostly sputtered multilayers by a factor of 1.8 on average, with 16 too high, and several off by over threefold. A magnet counted by a quarter of the sum of its two spins' resistances. Without the 4 pairs that mix most in those samples the mean factor was 1.6. Where two pairs' measurements differ by over 75%, it ordered them rightly 83% of the time. Through a layer of h-BN it was many orders of magnitude under the one measurement, whose transferred sheet may not have been in clean contact. We found no usable measurement for a conducting liner, a residue or a compound's join. As a second code, SIESTA with TBtrans repeated 88 of our smaller junctions in PBEsol, on the same structures and by the same formula. Of those, 53 had a liner or residue, and 81 were drawn at random. It gave no result on 2 more. It hadn't finished 2 more. Our DFT code's whole resistance differed from SIESTA's by a median 1.9%, and by at most 17%.", "adhesion": "Works of adhesion missed our lab check, on 12 similar pairs, nearly all with Cu. Clean cells at 0 K differed from the measurements, most of which were made hot, by 99% of their size on average (10 too high).", "our_tests_of_these_stacks": "In 12 stacks, longer leads with refined k-points moved the resistance by under 4%, but by 9% through graphene. In eight, denser k-points moved the work by under 1%. Relaxing 4 Å more of each lead moved the work by up to 3%, and the resistance by up to 4% in six joins and by 5, 9 and 21% through three crystalline films. In 11 such stacks drawn at random, a search of twice the effort from another seed found a form over 0.01 J/m² lower once, by 0.08 J/m². The match matters more: Mo(001) | TiN(001) | Mo(001) had about three times the resistance and twice the adhesion with Mo[100] along TiN[110], atom for atom, as with their cube axes aligned, at 8:9 cells. ", "limits": "The film has no vacancies or grain boundaries, and its atoms are at rest, so it lacks a real film's own resistivity, and its resistance needn't rise with its thickness. A real liner is often amorphous, off its formula or oxidised. A small repeat has no widely spaced misfit dislocations, and fixes the crystals' orientation and strain."}, "layers_in_r²SCAN": {"lower CoSi2": {"crystal": "fluorite", "surface_cells": 8, "principal_strains_in_the_plane_percent": [1.8, 1.1], "strain_along_the_normal_percent": -1.0}, "W": {"crystal": "bcc", "surface_cells": 15, "principal_strains_in_the_plane_percent": [-2.1, -3.4], "height_from_its_lowest_atom_to_its_highest_A": 7.47, "mean_and_largest_distance_of_an_atom_from_its_crystal's_site_A": [0.11, 0.3], "least_angle_between_its_closest_rows_and_those_of_the_crystal_below_deg": 5}, "upper CoSi2": {"crystal": "fluorite", "surface_cells": 8, "principal_strains_in_the_plane_percent": [1.8, 1.1], "strain_along_the_normal_percent": -1.0, "least_angle_between_its_closest_rows_and_those_of_the_crystal_below_deg": 5, "orientation": "the lower lead's"}, "atoms_added_to_the_lower_and_the_upper_lead's_perfect_face": [0, 0]}, "resistance": {"by_method": {"r²SCAN": {"specific_resistance_fOhm_m2": 3.26, "conductance_per_fOhm_m2": 0.2229, "perfect_crystal's_ballistic_conductance_per_fOhm_m2": 0.813, "percent_of_channels_reflected": 72.6, "change_in_the_resistance_on_every_other_k_point_percent": -0.6}, "PBEsol": {"specific_resistance_fOhm_m2": 3.07, "conductance_per_fOhm_m2": 0.2337, "perfect_crystal's_ballistic_conductance_per_fOhm_m2": 0.826, "percent_of_channels_reflected": 71.7, "change_in_the_resistance_on_every_other_k_point_percent": -1.4}, "LAK": {"specific_resistance_fOhm_m2": 3.41, "conductance_per_fOhm_m2": 0.2148, "perfect_crystal's_ballistic_conductance_per_fOhm_m2": 0.802, "percent_of_channels_reflected": 73.2, "change_in_the_resistance_on_every_other_k_point_percent": -2.7}}, "range_across_methods_as_percent_of_their_mean": 10.5, "what_it_adds_to_a_via_of_10_by_10_nm_in_r²SCAN_ohm": 32.6}, "adhesion": {"W | upper CoSi2": {"work_of_adhesion_J_m2": {"r²SCAN": 3.66, "PBEsol": 3.88, "RPBE": 3.09}, "work_functions_of_the_parted_faces_in_r²SCAN_eV": {"lower half": 5.01, "upper half": 5.12}}}, "other_low_forms": [{"r²SCAN_energy_over_the_given_form_J_m2": 0.014, "r²SCAN_specific_resistance_fOhm_m2": 3.6}], "with_copper_for_comparison": {"Cu(111) | 4 atomic planes of W(110) | Cu(111)": {"specific_resistance_fOhm_m2": {"r²SCAN": 2.45, "PBEsol": 2.19, "LAK": 2.83}, "work_of_adhesion_J_m2": {"r²SCAN": 3.83, "PBEsol": 4.04, "RPBE": 3.09}}}, "bonds_and_charges_in_r²SCAN": {"lower CoSi2 | W": {"spacing_of_the_two_first_layers_A": 2.08, "their_ranges_of_heights_A": [0.17, 0.49], "pairs_of_the_two_materials": {"Si-W": {"shortest_A": 2.37, "within_3.07_A": {"per_nm2": 21.8, "mean_A": 2.66}}, "Co-W": {"shortest_A": 2.74, "within_3.3_A": {"per_nm2": 19.9, "mean_A": 2.97}}}, "atoms_at_the_interface": {"lower CoSi2": {"Si": {"atoms": 8, "mean_bader_charge_e": 0.19}}, "W": {"W": {"atoms": 15, "mean_bader_charge_e": 0.11}}}}, "W | upper CoSi2": {"spacing_of_the_two_first_layers_A": 2.08, "their_ranges_of_heights_A": [0.49, 0.17], "pairs_of_the_two_materials": {"W-Si": {"shortest_A": 2.37, "within_3.07_A": {"per_nm2": 21.8, "mean_A": 2.66}}, "W-Co": {"shortest_A": 2.74, "within_3.3_A": {"per_nm2": 19.9, "mean_A": 2.97}}}, "atoms_at_the_interface": {"W": {"W": {"atoms": 15, "mean_bader_charge_e": 0.11}}, "upper CoSi2": {"Si": {"atoms": 8, "mean_bader_charge_e": 0.19}}}}, "the leads' deeper relaxed planes": {"lower CoSi2": {"Si": {"atoms": 24, "mean_bader_charge_e": 0.53}, "Co": {"atoms": 8, "mean_bader_charge_e": -1.09}}, "upper CoSi2": {"Si": {"atoms": 24, "mean_bader_charge_e": 0.53}, "Co": {"atoms": 8, "mean_bader_charge_e": -1.09}}}, "net_bader_charge_e_per_nm2": {"lower CoSi2": -1.9, "W": 3.8, "upper CoSi2": -1.9}}, "structure": {"about": "The relaxed slab. Its first 48 atoms and its next 48 are perfect crystal, which the lower and the upper lead continue.", "cell_A": [[10.093, 0.0, 0.0], [-1.5109, 9.9788, 0.0], [0.0, 0.0, 46.0]], "atoms_A": [["Si", 7.142, 8.304, 11.012], ["Si", 9.348, 2.068, 11.012], ["Si", -0.05, 5.81, 11.012], ["Si", 0.645, 9.552, 11.012], ["Si", 2.851, 3.315, 11.012], ["Si", 3.546, 7.057, 11.012], ["Si", 5.752, 0.82, 11.012], ["Si", 6.447, 4.562, 11.012], ["Co", 5.709, 6.638, 10.275], ["Co", 7.914, 0.401, 10.275], ["Co", 8.61, 4.143, 10.275], ["Co", -0.788, 7.885, 10.275], ["Co", 1.417, 1.648, 10.275], ["Co", 2.113, 5.39, 10.275], ["Co", 2.808, 9.132, 10.275], ["Co", 5.014, 2.896, 10.275], ["Si", 7.871, 6.218, 9.538], ["Si", 8.566, 9.96, 9.538], ["Si", 0.679, 3.723, 9.538], ["Si", 1.374, 7.466, 9.538], ["Si", 3.58, 1.229, 9.538], ["Si", 4.275, 4.971, 9.538], ["Si", 4.97, 8.713, 9.538], ["Si", 7.176, 2.476, 9.538], ["Si", 7.913, 0.399, 7.974], ["Si", 8.608, 4.141, 7.974], ["Si", -0.79, 7.883, 7.974], ["Si", 1.416, 1.646, 7.974], ["Si", 2.111, 5.388, 7.974], ["Si", 2.806, 9.13, 7.974], ["Si", 5.012, 2.894, 7.974], ["Si", 5.707, 6.636, 7.974], ["Co", 4.969, 8.711, 7.237], ["Co", 7.174, 2.474, 7.237], ["Co", 7.87, 6.216, 7.237], ["Co", 8.565, 9.958, 7.237], ["Co", 0.677, 3.722, 7.237], ["Co", 1.373, 7.464, 7.237], ["Co", 3.578, 1.227, 7.237], ["Co", 4.274, 4.969, 7.237], ["Si", 7.131, 8.292, 6.5], ["Si", 9.337, 2.055, 6.5], ["Si", -0.061, 5.797, 6.5], ["Si", 0.634, 9.539, 6.5], ["Si", 2.84, 3.302, 6.5], ["Si", 3.535, 7.044, 6.5], ["Si", 5.741, 0.808, 6.5], ["Si", 6.436, 4.55, 6.5], ["Si", 4.247, 4.937, 33.899], ["Si", 4.942, 8.679, 33.899], ["Si", 7.148, 2.442, 33.899], ["Si", 7.843, 6.184, 33.899], ["Si", 8.538, 9.926, 33.899], ["Si", 0.651, 3.69, 33.899], ["Si", 1.346, 7.432, 33.899], ["Si", 3.552, 1.195, 33.899], ["Co", 2.085, 5.356, 34.636], ["Co", 2.78, 9.098, 34.636], ["Co", 4.986, 2.862, 34.636], ["Co", 5.681, 6.604, 34.636], ["Co", 7.886, 0.367, 34.636], ["Co", 8.582, 4.109, 34.636], ["Co", -0.816, 7.851, 34.636], ["Co", 1.389, 1.614, 34.636], ["Si", 3.518, 7.023, 35.373], ["Si", 5.724, 0.786, 35.373], ["Si", 6.419, 4.528, 35.373], ["Si", 7.114, 8.27, 35.373], ["Si", 9.32, 2.034, 35.373], ["Si", -0.078, 5.776, 35.373], ["Si", 0.617, 9.518, 35.373], ["Si", 2.823, 3.281, 35.373], ["Si", 4.987, 2.863, 36.937], ["Si", 5.682, 6.606, 36.937], ["Si", 7.888, 0.369, 36.937], ["Si", 8.583, 4.111, 36.937], ["Si", -0.815, 7.853, 36.937], ["Si", 1.391, 1.616, 36.937], ["Si", 2.086, 5.358, 36.937], ["Si", 2.781, 9.1, 36.937], ["Co", 2.825, 3.283, 37.674], ["Co", 3.52, 7.025, 37.674], ["Co", 5.726, 0.788, 37.674], ["Co", 6.421, 4.53, 37.674], ["Co", 7.116, 8.272, 37.674], ["Co", 9.322, 2.035, 37.674], ["Co", -0.076, 5.778, 37.674], ["Co", 0.619, 9.52, 37.674], ["Si", 4.258, 4.95, 38.411], ["Si", 4.953, 8.692, 38.411], ["Si", 7.159, 2.455, 38.411], ["Si", 7.854, 6.197, 38.411], ["Si", 8.549, 9.939, 38.411], ["Si", 0.662, 3.702, 38.411], ["Si", 1.357, 7.444, 38.411], ["Si", 3.563, 1.208, 38.411], ["Si", 8.401, 4.1, 17.001], ["Si", -0.8, 7.874, 16.834], ["Si", 1.264, 1.875, 16.964], ["Si", 2.23, 5.393, 16.958], ["Si", 3.055, 9.016, 16.965], ["Si", 5.036, 2.924, 16.916], ["Si", 5.696, 6.425, 17.002], ["Si", 7.897, 0.517, 16.958], ["Co", 7.114, 2.466, 16.146], ["Co", 7.881, 6.231, 16.457], ["Co", 0.015, 0.005, 16.593], ["Co", 0.584, 3.883, 16.488], ["Co", 1.39, 7.502, 16.593], ["Co", 3.503, 1.139, 16.596], ["Co", 4.273, 4.909, 16.145], ["Co", 5.141, 8.642, 16.488], ["Si", 9.312, 2.106, 15.571], ["Si", -0.047, 5.843, 15.583], ["Si", 0.644, 9.552, 15.612], ["Si", 2.807, 3.269, 15.589], ["Si", 3.588, 7.028, 15.57], ["Si", 5.712, 0.771, 15.589], ["Si", 6.447, 4.563, 15.476], ["Si", 7.173, 8.313, 15.583], ["Si", 7.88, 6.232, 14.067], ["Si", 0.0, 0.009, 14.124], ["Si", 0.675, 3.763, 14.088], ["Si", 1.396, 7.489, 14.125], ["Si", 3.573, 1.222, 14.124], ["Si", 4.29, 4.983, 13.915], ["Si", 5.007, 8.717, 14.089], ["Si", 7.182, 2.497, 13.916], ["Co", 6.464, 4.59, 13.25], ["Co", 7.169, 8.326, 13.337], ["Co", 9.377, 2.07, 13.323], ["Co", -0.04, 5.846, 13.337], ["Co", 0.636, 9.548, 13.355], ["Co", 2.822, 3.287, 13.338], ["Co", 3.537, 7.091, 13.322], ["Co", 5.723, 0.792, 13.338], ["Si", 8.649, 4.161, 12.568], ["Si", -0.782, 7.903, 12.58], ["Si", 1.421, 1.626, 12.574], ["Si", 2.109, 5.394, 12.578], ["Si", 2.777, 9.141, 12.574], ["Si", 4.996, 2.883, 12.565], ["Si", 5.711, 6.688, 12.568], ["Si", 7.91, 0.406, 12.578], ["W", 6.596, 0.045, 19.09], ["W", 2.416, 9.426, 19.208], ["W", -0.116, 8.663, 19.069], ["W", 7.389, 8.039, 18.722], ["W", 4.748, 7.434, 19.087], ["W", 2.201, 6.768, 19.107], ["W", -0.349, 6.013, 18.72], ["W", 7.139, 5.367, 18.978], ["W", 4.52, 4.743, 18.893], ["W", 1.958, 4.029, 19.087], ["W", 9.542, 3.313, 19.086], ["W", 6.914, 2.683, 18.89], ["W", 4.303, 2.068, 19.128], ["W", 1.768, 1.305, 19.207], ["W", 9.263, 0.693, 19.108], ["W", 6.262, 9.04, 21.27], ["W", 3.645, 8.368, 21.376], ["W", 1.062, 7.697, 21.369], ["W", 8.579, 7.039, 21.169], ["W", 5.985, 6.385, 21.209], ["W", 3.393, 5.699, 21.309], ["W", 0.812, 5.049, 21.271], ["W", 8.319, 4.377, 21.206], ["W", 5.716, 3.713, 21.256], ["W", 3.128, 3.038, 21.369], ["W", 0.537, 2.361, 21.376], ["W", 8.029, 1.714, 21.309], ["W", 5.44, 1.052, 21.368], ["W", 2.844, 0.372, 21.46], ["W", -1.252, 9.687, 21.368], ["W", 7.425, 8.037, 23.543], ["W", 4.842, 7.366, 23.536], ["W", 2.225, 6.694, 23.641], ["W", -0.354, 6.047, 23.544], ["W", 7.155, 5.383, 23.451], ["W", 4.559, 4.704, 23.543], ["W", 1.969, 4.041, 23.602], ["W", 9.462, 3.395, 23.536], ["W", 6.87, 2.717, 23.542], ["W", 4.282, 2.042, 23.655], ["W", 1.679, 1.378, 23.705], ["W", 9.186, 0.706, 23.641], ["W", 6.606, 0.056, 23.603], ["W", 2.502, 9.349, 23.703], ["W", -0.092, 8.695, 23.743], ["W", 8.604, 7.071, 25.843], ["W", 6.072, 6.308, 25.703], ["W", 3.402, 5.71, 25.822], ["W", 0.735, 5.062, 25.803], ["W", 8.23, 4.45, 25.705], ["W", 5.695, 3.688, 25.783], ["W", 3.084, 3.073, 26.022], ["W", 0.456, 2.442, 25.825], ["W", 8.04, 1.726, 25.824], ["W", 5.478, 1.013, 26.019], ["W", 2.859, 0.388, 25.934], ["W", -1.257, 9.72, 26.191], ["W", 6.286, 8.966, 25.805], ["W", 3.74, 8.3, 25.825], ["W", 1.098, 7.695, 26.19], ["Si", 2.791, 9.31, 27.91], ["Si", 4.962, 2.832, 27.995], ["Si", 5.432, 6.719, 27.947], ["Si", 7.769, 0.363, 27.954], ["Si", 8.734, 3.881, 27.948], ["Si", -0.806, 7.86, 28.077], ["Si", 1.597, 1.656, 27.91], ["Si", 2.101, 5.239, 27.954], ["Co", 0.606, 9.504, 28.455], ["Co", 2.884, 3.29, 28.765], ["Co", 3.346, 7.093, 28.423], ["Co", 5.725, 0.847, 28.767], ["Co", 6.495, 4.617, 28.315], ["Co", 7.097, 8.233, 28.319], ["Co", 9.414, 1.873, 28.424], ["Co", -0.11, 5.751, 28.319], ["Si", 3.551, 1.193, 29.435], ["Si", 4.286, 4.985, 29.322], ["Si", 4.9, 8.706, 29.341], ["Si", 7.191, 2.487, 29.323], ["Si", 7.843, 6.183, 29.3], ["Si", 8.535, 9.893, 29.328], ["Si", 0.686, 3.65, 29.34], ["Si", 1.315, 7.422, 29.328], ["Si", 3.481, 7.019, 30.823], ["Si", 5.708, 0.773, 30.997], ["Si", 6.425, 4.534, 30.787], ["Si", 7.092, 8.247, 30.787], ["Si", 9.323, 1.994, 30.823], ["Si", -0.095, 5.748, 30.787], ["Si", 0.607, 9.503, 30.845], ["Si", 2.817, 3.26, 30.995], ["Co", 1.318, 7.409, 31.575], ["Co", 3.534, 1.167, 31.661], ["Co", 4.275, 4.964, 31.573], ["Co", 4.95, 8.644, 31.589], ["Co", 7.176, 2.47, 31.573], ["Co", 7.851, 6.187, 31.556], ["Co", 8.527, 9.889, 31.575], ["Co", 0.622, 3.686, 31.588], ["Si", 2.776, 9.048, 32.343], ["Si", 5.002, 2.873, 32.346], ["Si", 5.711, 6.594, 32.337], ["Si", 7.889, 0.363, 32.333], ["Si", 8.577, 4.13, 32.337], ["Si", -0.824, 7.832, 32.331], ["Si", 1.35, 1.595, 32.343], ["Si", 2.088, 5.35, 32.333]]}, "run_times": ["r²SCAN relaxation of a bulk crystal, in our DFT code, 2 runs (1 to 3 atoms): 4 to 5 s each on 8 vCPUs (AMD EPYC).", "r²SCAN relaxation of the bulk crystals on their common plane lattice, in our DFT code (3 atoms): 225 s on 16 vCPUs (AMD EPYC).", "search for the stack's forms with the learned potentials PET-MAD-XS and PET-MAD, 2 runs (252 atoms): 1,480 to 1,932 s each on 16 vCPUs (AMD EPYC).", "r²SCAN relaxation of the stack, in our DFT code, 3 runs (252 to 258 atoms): 989 to 3,874 s each on 32 vCPUs (AMD EPYC, Intel Xeon).", "r²SCAN relaxation of the stack, in our DFT code, 4 runs (252 to 255 atoms): 66 to 82 s each on one H100.", "r²SCAN single point of a strained bulk crystal, in our DFT code (3 atoms): 77 s on 16 vCPUs (AMD EPYC).", "r²SCAN single point, in our DFT code, 3 runs (156 to 252 atoms): 76 to 125 s each on one H100.", "r²SCAN relaxation of one of the parted halves, in our DFT code (156 atoms): 21 s on one H100.", "PBEsol relaxation of a bulk crystal, in our DFT code (3 atoms): 8 s on 8 vCPUs (AMD EPYC).", "PBEsol single point, in our DFT code, 2 runs (156 to 252 atoms): 47 to 72 s each on one H100.", "RPBE relaxation of a bulk crystal, in our DFT code (3 atoms): 11 s on 8 vCPUs (AMD EPYC).", "RPBE single point, in our DFT code, 2 runs (156 to 252 atoms): 68 to 72 s each on one H100.", "r²SCAN relaxation of one of the parted halves, in our DFT code (96 atoms): 248 s on 16 vCPUs (Intel Xeon).", "r²SCAN single point, in our DFT code (96 atoms): 2,907 s on 16 vCPUs (Intel Xeon).", "PBEsol single point, in our DFT code (96 atoms): 653 s on 16 vCPUs (Intel Xeon).", "RPBE single point, in our DFT code (96 atoms): 909 s on 16 vCPUs (Intel Xeon).", "r²SCAN transmission in our DFT code, 2 runs (396 atoms): 174 to 182 s each on one H100.", "PBEsol transmission in our DFT code (396 atoms): 118 s on one H100.", "LAK transmission in our DFT code (396 atoms): 207 s on one H100."]}